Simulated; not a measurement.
{"formula": "Na2TlPuF6", "space_group": "R3", "property": "relaxed structure and formation energy", "method": {"name": "r²SCAN", "program": "dft", "known_error": "On compounds of Pa to Cm in our tests, with or without rVV10, it missed over 50 measured formation enthalpies by 0.07 to 0.08 eV per atom and 147 volumes by 2.2% on average."}, "notes": ["A learned potential took the relaxation's first steps, and DFT finished it. No distortion of lower symmetry was looked for, except any that an order of spins or orbitals brings, so the crystal may be unstable against one.", "The values with spin–orbit coupling rest on a further run, with no atom moved and the spins started along c. All the others leave it out. With Pa to Cm we haven't tested the coupling's effect on the formation energy against measurement, and it can differ much between functionals and between programs.", "The hull is built from a list of measured and predicted phases of these elements, in the same method. Most of those were relaxed by a learned potential and then loosely by DFT, which in a few left the potential's cell as it was.", "In our tests the cohesive energies of Th to Cm missed by up to 1 eV per atom.", "Without spin–orbit coupling, which lowers free atoms of Tl, Pb, Bi and Po, the cohesive energy is too high.", "The density takes Pu's mass number as 244.", "A label such as Na1 counts that element's sites, in the structure's order.", "The formation energy is relative to bcc Na, hcp Tl, distorted δ-Pu (not its usual form, antiferromagnetic in r²SCAN, unlike the real metal) and F₂ molecules.", "Our list of phases has no other structure of this formula, so none was compared.", "A partly filled 5f shell has several states in r²SCAN, and a calculation can end in one that is up to 0.1 eV per atom above the lowest, with another gap and another ranking of the magnetic orders.", "The moments on plutonium are the spins alone, without the orbital moment, which opposes the spin and is usually as large or larger. The real moments on plutonium, and their order, may be quite different, or they may vanish. With five 5f electrons plutonium's real moment is about 1 μB at most, and with six it is zero, so a larger spin here doesn't mean a larger real moment.", "Plutonium has no stable isotope, so this crystal is radioactive.", "With spin–orbit coupling a gap in r²SCAN is usually too narrow, so it needn't be nearer the real one than the gap without.", "r²SCAN can choose the wrong magnetic order, or give one to a crystal that really has none."], "caution": "Some of these results are doubtful; see the notes after them.", "values": {"formation_energy_eV_per_atom": -3.158, "energy_above_hull_meV_per_atom": 77, "cohesive_energy_eV_per_atom": 4.43, "band_gap_eV": 1.24, "gap_is_direct": true, "least_direct_gap_eV": 1.24, "density_g_per_cm3": 6.12, "volume_Å3_per_atom": 16.52, "magnetic_order": "ferromagnetic", "kind_of_order_is_decided_in_this_method": false, "net_moment_μB_per_formula_unit": 5.0, "formation_energy_with_spin_orbit_eV_per_atom": -3.126, "band_gap_with_spin_orbit_eV": 1.06, "dimensions_of_bonding": 3, "is_polar": true, "nearest_neighbours_Å": {"Na–F": 2.24, "Pu–F": 2.3, "Tl–F": 2.71}, "neighbours": {"Na1": "6 F (3 at 2.24 and 3 at 2.36 Å) [NaF₆ octahedron, angles 76 to 100°]", "Na2": "6 F (3 at 2.27 and 3 at 2.35 Å) [NaF₆ octahedron, angles 74 to 101°]", "Tl": "6 F (3 at 2.71 and 3 at 2.86 Å)", "Pu": "6 F at 2.30 Å", "F1": "2 Na at 2.27 and 2.36 Å, 1 Pu at 2.30 Å and 1 Tl at 2.86 Å", "F2": "2 Na at 2.24 and 2.35 Å, 1 Pu at 2.30 Å and 1 Tl at 2.71 Å"}, "shortest_distances_of_other_pairs_Å": {"Na–Pu": 3.32, "Na–Tl": 3.51}, "lowest_mixture_of_other_formulas": [{"formula": "NaF", "space_group": "Fm-3m", "share_of_atoms": 0.4, "formation_energy_eV_per_atom": -2.951, "structure_is_from": "the Materials Project"}, {"formula": "PuF3", "space_group": "P6_3cm", "share_of_atoms": 0.4, "formation_energy_eV_per_atom": -4.194, "structure_is_by_analogy": true}, {"formula": "TlF", "space_group": "Pbcm", "share_of_atoms": 0.2, "formation_energy_eV_per_atom": -1.882, "structure_is_from": "the Materials Project"}], "energy_above_that_mixture_meV_per_atom": 77}, "structure": {"cell": {"a": 6.075, "c": 15.504}, "sites": [["Na", "3a", 0, 0, 0], ["Na", "3a", 0, 0, 0.4893], ["Tl", "3a", 0, 0, 0.2261], ["Pu", "3a", 0, 0, 0.7034], ["F", "9b", 0.0159, 0.3222, 0.0889], ["F", "9b", 0.0336, 0.5835, 0.2655]], "relaxed_in": "r²SCAN", "before_relaxation": {"source": "a calculated one from the Alexandria database", "space_group": "R3", "cell": {"a": 6.174, "c": 16.131}, "sites": [["Na", "3a", 0, 0, 0], ["Na", "3a", 0, 0, 0.4891], ["Tl", "3a", 0, 0, 0.2202], ["Pu", "3a", 0, 0, 0.6998], ["F", "9b", 0.0054, 0.3242, 0.0894], ["F", "9b", 0.0351, 0.5939, 0.268]]}}, "notes_on_the_results": {"notes": ["The lowest orders that were compared lie within 1 meV per magnetic atom of each other, so in this method the crystal would order only below about 10 K, if at all, unless other pairs of spins couple more strongly.", "Through its 6 F, Na1 shares a face with 1 Tl, edges with 3 Pu, and corners with 6 Na (Na–F–Na 134 to 153°) and 3 Tl. Through its 6 F, Na2 shares a face with 1 Pu, edges with 3 Tl, and corners with 6 Na (Na–F–Na 134 to 153°) and 3 Pu. Through its 6 F, Tl shares a face with 1 Na, edges with 3 Na, and corners with 3 Na and 6 Pu. Through its 6 F, Pu shares a face with 1 Na, edges with 3 Na, and corners with 3 Na and 6 Tl.", "The magnetic order is undecided, since the lowest states are too close to rank with confidence.", "A distortion to a lower symmetry strains the crystal by up to 0.8% and shifts atoms by up to 0.06 Å, which is averaged out in the structure that is given. Before that averaging, Pu has 6 F at 2.28 to 2.33 Å.", "The band gap is direct, at the zone-boundary point k = (0.5, 0, 0.5). Both edges of the gap belong to the majority spin. The valence bands are as high at the zone-boundary point k = (0, 0.5, 1), to within 0.01 eV. r²SCAN puts the filled 5f levels of plutonium too high and the empty ones too low, so the real gap may be much wider than r²SCAN's, as it was by 1.5 to 2 eV in our tests of three dioxides. Here k is in the reciprocal axes of the conventional cell."]}, "run_times": {"relaxation_and_ground_state": ["The learned potential PET-OMat, first guess at the structure, which DFT may not use (10 atoms): 7 s on 4 vCPUs (Intel Xeon).", "r²SCAN single point, 4 runs (spin-polarised): from 37 s (10 atoms, 4×4×4 k-mesh, light settings) to 1.8 min (10 atoms, 6×6×6 k-mesh) on 4 vCPUs (Intel Xeon), summing to 4.3 min.", "r²SCAN single point, 5 runs (spin-polarised): from 39 s (20 atoms, 32 k-points, light settings) to 8.8 min (20 atoms, 108 k-points) on 16 vCPUs (Intel Xeon), summing to 12 min.", "r²SCAN relaxation, 3 runs (spin-polarised): from 78 s (10 atoms, 5×5×5 k-mesh, 8 steps) to 19 min (20 atoms, 108 k-points, 7 steps) on 16 vCPUs (Intel Xeon), summing to 30 min.", "r²SCAN single point with band energies, 2 runs (10 atoms, 6×6×6 k-mesh, spin-polarised): 75 s (bands at 105 k-points) and 2.0 min (bands at 229 k-points) on 16 vCPUs (Intel Xeon).", "r²SCAN single point with band energies (10 atoms, 48 k-points, bands at 19 k-points, spin-polarised): 2.5 min on 4 vCPUs (Intel Xeon).", "r²SCAN+SOC single point with band energies, 2 runs (10 atoms, 48 k-points): 3.7 min (bands at 19 k-points) and 9.8 min (with a search for the band edges over many further k-points) on 16 vCPUs (Intel Xeon).", "Together these used 16 vCPU-hours."]}}